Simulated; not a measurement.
{"formula": "KBeAs", "space_group": "P-6m2", "property": "effective masses", "method": {"name": "r²SCAN without spin–orbit coupling or phonons, as the bare bands' conductivity masses, averaged over each edge's carriers at 300 K", "program": "The DFT code and BoltzTraP2 26.3.1", "known_error": "In our tests against HSE06 with spin–orbit coupling, r²SCAN's mean masses were 8% off for the electrons of 12 semiconductors and 13% off for the holes of nine, which were mostly too light."}, "notes": ["A carrier's mass is the harmonic mean over directions.", "The distance to the next band is the least at one k-point, among the states within 0.1 eV of the edge.", "Spin–orbit coupling splits a degenerate valence top, and can make the holes' density-of-states mass lighter.", "The remaining notes are on the crystal's structure and ground state.", "The gap in r²SCAN is typically 20 to 30% too narrow, by our tests."], "caution": "The crystal's structure or ground state is in some doubt; see the notes after the results.", "values": {"electron_mass_mₑ": 0.52, "electron_masses_by_direction_mₑ": {"in the ab plane": 0.46, "along c": 0.71}, "electron_density_of_states_mass_mₑ": 1.4, "effective_density_of_conduction_states_at_300_K_per_cm3": 4e+19, "conduction_bottom_at": "L", "distance_to_the_next_conduction_band_eV": 2.24, "hole_mass_mₑ": 0.53, "hole_masses_by_direction_mₑ": {"in the ab plane": 0.36, "along c": 14}, "hole_density_of_states_mass_mₑ": 1.7, "effective_density_of_valence_states_at_300_K_per_cm3": 5.6e+19, "valence_top_at": "A", "distance_to_the_next_valence_band_eV": 0.0}, "structure": {"cell": {"a": 3.873, "c": 5.231}, "sites": [["K", "1a", 0, 0, 0], ["Be", "1d", "1/3", "2/3", 0.5], ["As", "1f", "2/3", "1/3", 0.5]], "relaxed_in": "r²SCAN", "starting_structure": "a calculated one, made by putting other elements into a structure from the Materials Project or the Crystallography Open Database and relaxing it with the learned potential PET-OMat"}, "ground_state": {"method": "r²SCAN", "program": "dft", "energy_above_hull_meV_per_atom": 26, "magnetic_order": "none"}, "notes_on_the_results": {"notes": ["Two bands meet at the valence top, to within 5 meV.", "The remaining notes are on the crystal's structure and ground state.", "The crystal lies 26 meV per atom above another structure of this formula, one from OQMD in space group Pnma."]}, "run_times": {"this_property": ["r²SCAN single point with band energies, 6 runs (3 atoms, 180 k-points): from 4 s (bands at 80 k-points) to 6 s (bands at 320 k-points) on 4 vCPUs (AMD EPYC), summing to 31 s.", "BoltzTraP2, band interpolation and Boltzmann transport (3 atoms, 3 bands, 617 irreducible k-points): 58 s on 4 vCPUs (Intel Xeon).", "Together these used 5.9 vCPU-minutes."]}}